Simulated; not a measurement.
{"formula": "Rb4Pr3NpS8", "space_group": "R-3m", "property": "effective masses", "method": {"name": "r²SCAN+rVV10 without spin–orbit coupling or phonons, as the bare bands' conductivity masses, averaged over each edge's carriers at 300 K", "program": "Our DFT code and BoltzTraP2 26.3.1", "known_error": "We have no test on magnets or on f bands, whose masses depend strongly on the functional."}, "notes": ["A carrier's mass is the harmonic mean over directions.", "The distance to the next band is the least at one k-point, among the states within 0.1 eV of the edge.", "A density-of-states mass is that of one band with both spins which would hold as many carriers.", "Real 4f levels, which are left out, can lie within the gap, and then take the place of a band edge.", "Spin–orbit coupling splits a degenerate valence top, and can make the holes' density-of-states mass lighter.", "The moments are held in their order, which a real crystal may have lost at 300 K. Another order, even of nearly the same energy, can halve or double a heavy mass.", "The calculated cell is nearly 4 copies of a smaller one. That folds the bands, so the next band can be the same one, brought from another wavevector.", "In reality an actinide's 5f bands are much changed by spin–orbit coupling and by correlation, which are left out, so the figures for any edge that is made of them are only a rough guide.", "The remaining notes are on the crystal's structure and ground state.", "Pr is calculated as trivalent, with its 4f electrons held in the core, so their moment and levels are left out. Its PAW file is pslibrary's, regenerated with an added f projector that was set by agreement with VASP.", "A partly filled 5f shell has several states in r²SCAN, and a calculation can end in one that is up to 0.1 eV per atom above the lowest, with another gap and another ranking of the magnetic orders.", "The ground state's moments on neptunium are the spins alone, without the orbital moments that spin–orbit coupling brings. The real moments on neptunium, and their order, may be quite different, or they may vanish.", "r²SCAN puts the filled 5f levels of neptunium too high and the empty ones too low, so the real gap may be much wider than r²SCAN's.", "With spin–orbit coupling a gap in r²SCAN+rVV10 is usually too narrow, so it needn't be nearer the real one than the gap without.", "The ground state's values with spin–orbit coupling are our DFT code's without it, plus the changes that VASP finds in r²SCAN, since our DFT code can't add it with our PAW files that hold 4f electrons in the core.", "r²SCAN+rVV10 can choose the wrong magnetic order, or give one to a crystal that really has none."], "caution": "Some of these results are doubtful; see the notes after them.", "values": {"electron_mass_mₑ": 0.59, "electron_masses_by_direction_mₑ": {"in the ab plane": 0.53, "along c": 0.78}, "electron_density_of_states_mass_mₑ": 0.47, "effective_density_of_conduction_states_at_300_K_per_cm3": 8e+18, "distance_to_the_next_conduction_band_of_its_spin_eV": 0.03, "distance_to_the_conduction_bottom_of_the_other_spin_eV": 0.12, "hole_mass_mₑ": 2.4, "hole_masses_by_direction_mₑ": {"in the ab plane": 1.6, "along c": 29}, "hole_density_of_states_mass_mₑ": 2.8, "effective_density_of_valence_states_at_300_K_per_cm3": 1.2e+20, "distance_to_the_next_valence_band_of_its_spin_eV": 0.0, "distance_to_the_valence_top_of_the_other_spin_eV": 1.67}, "structure": {"cell": {"a": 8.431, "c": 22.87}, "sites": [["Rb", "3a", 0, 0, 0], ["Rb", "9e", 0.5, 0, 0], ["Pr", "9d", 0.5, 0, 0.5], ["Np", "3b", 0, 0, 0.5], ["S", "6c", 0, 0, 0.2342], ["S", "18h", 0.1648, 0.8352, 0.5665]], "relaxed_in": "r²SCAN+rVV10", "starting_structure": "a calculated one from the Alexandria database"}, "ground_state": {"method": "r²SCAN+rVV10", "program": "our DFT code", "energy_above_hull_meV_per_atom": 0, "magnetic_order_without_4f_moments": "ferromagnetic", "kind_of_order_is_decided_in_this_method": false}, "notes_on_the_results": {"notes": ["Two bands of one spin meet at the valence top, to within 5 meV.", "The gap of these bands, 0.90 eV, is well under HSE06's, 1.84, so their edges may be other states than the real ones, or have other shapes.", "The remaining notes are on the crystal's structure and ground state.", "The magnetic order is undecided, since the lowest states are too close to rank with confidence.", "The gap depends on the order: in r²SCAN+rVV10 and on the same k-points, another state, with opposed spins and no net moment, has a gap that is 0.08 eV wider.", "The ground state's band edges weren't searched for again with spin–orbit coupling, so its gap with that may be too wide."]}, "run_times": {"this_property": ["Our DFT code, r²SCAN+rVV10 single point with band energies, 6 runs (16 atoms, 98 k-points, spin-polarised): from 34 s (bands at 19 k-points) to 81 s (bands at 320 k-points) on 16 vCPUs (AMD EPYC), summing to 5.9 min.", "BoltzTraP2, band interpolation and Boltzmann transport (16 atoms, 10 bands, 369 irreducible k-points): 12 s on 4 vCPUs (AMD EPYC).", "Together these used 96 vCPU-minutes."]}}